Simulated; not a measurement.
{"formula": "MnS2", "space_group": "Fd-3m", "property": "band gap", "method": {"name": "HSE06, without phonons or spin–orbit coupling", "program": "dft", "known_error": "In our tests on 44 magnetic insulators of 3d metals, HSE06 missed the measured gap, mostly an edge of absorption, by 0.7 eV on average, and was usually too wide."}, "notes": ["The least direct gap is taken within one spin.", "HSE06's band edges were sought on its k-mesh, at points where the ground state's bands lie at or near their edges, and where its own levels pointed to a narrower gap. So a place that symmetry doesn't fix is usually taken from those bands, and is only rough.", "HSE06 can hold up moments and open a false gap in a compound that is really a metal, as many with one d electron or a mixed valence are.", "Coordinates of k are in the reciprocal axes of the conventional cell.", "The remaining notes are on the crystal's structure and ground state.", "r²SCAN can give a metal moments that are too large, or that the real one lacks, and can choose the wrong order.", "r²SCAN's large moments on Mn made several metals' volumes over 5% too large in our tests."], "caution": "The crystal's structure or ground state is in some doubt; see the notes after the results.", "values": {"band_gap_eV": 0.18, "gap_type": "indirect", "valence_top_at": "Γ", "conduction_bottom_at": "X", "least_direct_gap_eV": 0.98, "least_direct_gap_at": "near k = (0.89, 0, 0)"}, "measured": ["Measured on MnS2 (Pa-3): band gap 2.0 eV (approximate value quoted from Zhou et al.)."], "structure": {"origin_choice": 2, "cell": {"a": 9.627}, "sites": [["Mn", "16c", 0, 0, 0], ["S", "32e", 0.2435, 0.2435, 0.2435]], "relaxed_in": "r²SCAN", "starting_structure": "a calculated one from the Materials Project"}, "ground_state": {"method": "r²SCAN", "program": "dft", "energy_above_hull_meV_per_atom": 9, "band_gap_eV": 0.0, "magnetic_order": "ferromagnetic"}, "notes_on_the_results": {"notes": ["Both edges belong to the majority spin.", "The remaining notes are on the crystal's structure and ground state.", "The crystal lies 9 meV per atom above another structure of this formula, one built by analogy with a form of VS₂, in space group P-3m1.", "The gap depends on the magnetic order: on the k-points of the final runs in r²SCAN, an order with opposed spins at +5.5 meV per Mn has a gap of about 0.4 eV, where the given order has none.", "The ground state's bands, in r²SCAN, touch or overlap only slightly, and that functional can close a real gap."]}, "run_times": {"this_property": ["HSE06 single point, 2 runs (12 atoms, 4×4×4 k-mesh, spin-polarised): 17 to 27 s each on 16 vCPUs (AMD EPYC).", "PBEsol+U single point, 6 runs (12 atoms, 16 k-points, spin-polarised): 6 to 10 s each on 4 vCPUs (AMD EPYC), summing to 43 s.", "PBEsol+U search for the lowest filling of the orbitals (12 atoms, 16 k-points, spin-polarised, light settings): 28 s on 4 vCPUs (AMD EPYC).", "HSE06 single point with band energies, 4 runs (12 atoms, 4×4×4 k-mesh, spin-polarised): from 34 s to 39 s (both of those: bands at 6 k-points) on 16 vCPUs (AMD EPYC), summing to 2.5 min.", "Together these used 56 vCPU-minutes."]}}